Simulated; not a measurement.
{"formula": "MnInBr2Cl", "space_group": "P2_1/m", "property": "refractive index and optical absorption", "method": {"name": "r²SCAN+U+rVV10 by independent particles, moved to HSE06's gap, without excitons, local fields, phonons or spin–orbit coupling", "program": "dft", "known_error": "We have no test on magnets, and in our tests on 54 other crystals with direct gaps over 1.2 eV, it missed the refractive index measured below the gap by 3% on average."}, "notes": ["In a magnet one shift for all transitions is crude, and those within an ion's own shell, which colour many such crystals, are missing. Local fields would lower the index and the absorption most for light polarised perpendicular to its layers. In our tests on four layered semiconductors, that index less the one within the layers was 0.2 to 0.6 too high, so a large birefringence may be half the real one, and a small one many times too small or of the wrong sign.", "Spin–orbit coupling, which is left out, may change the gap and this spectrum.", "The onsets share the error of HSE06's gap. We have no test on such magnets, and in our tests on 44 magnetic insulators of 3d metals HSE06 missed the measured gap by 0.7 eV on average.", "The remaining notes are on the crystal's structure and ground state.", "In our tests on five chlorides and bromides, the gap in r²SCAN with a U was up to 1.5 eV too narrow.", "r²SCAN+U+rVV10 can choose the wrong magnetic order, or give one to a crystal that really has none."], "structure": {"cell": {"a": 8.622, "b": 3.933, "c": 8.91, "beta": 104.28}, "sites": [["Mn", "2e", 0.1761, 0.25, 0.1399], ["In", "2e", 0.6434, 0.25, 0.3251], ["Br", "2e", 0.0322, 0.25, 0.8266], ["Br", "2e", 0.6328, 0.25, 0.9106], ["Cl", "2e", 0.3207, 0.25, 0.4166]], "relaxed_in": "r²SCAN+U+rVV10 (U = 1.7 eV on Mn)", "starting_structure": "a calculated one from the Alexandria database"}, "values": {"refractive_index_at_long_wavelengths": 2.06, "electronic_permittivity": 4.25, "refractive_index_at_589_nm": 2.15, "refractive_index_at_589_nm_by_polarisation": {"at 20° from a": 2.11, "at 34° from c": 2.15, "along b": 2.19}, "birefringence_at_long_wavelengths": 0.057, "birefringence_at_589_nm": 0.079, "abbe_number": 16, "onset_of_direct_absorption_at_1_per_μm_eV": 3.9, "onset_above_band_gap_eV": 0.35, "onset_of_direct_absorption_at_10_per_μm_eV": 3.97, "direct_absorption_at_589_nm_per_μm": 0, "efficiency_of_an_ideal_solar_cell_0.5_μm_thick_by_direct_absorption_percent": 0.1}, "ground_state": {"method": "r²SCAN+U+rVV10", "program": "dft", "energy_above_hull_meV_per_atom": 45, "magnetic_order": "antiferromagnetic"}, "notes_on_the_results": {"notes": ["Every transition is moved up by 0.55 eV, which makes the least direct gap 3.84 eV, as in HSE06. The band gap in HSE06 is 3.54 eV, and without phonons nothing is absorbed between the two.", "The transition across r²SCAN+U+rVV10's least direct gap is forbidden or nearly so: its Kane energy 2|p|²/m is under 0.01 eV. The first transition at that point whose mean Kane energy is 1 eV or more lies 0.37 eV higher.", "The polarisations' onsets lie close together: their spread, from where one reaches 1 per μm to where all do, is 0.05 eV.", "Up to 11 eV, the mean ε₂, smoothed by 0.1 eV, has peaks of 5.9 at 5.7 eV and 5.7 at 6.4 eV."]}, "run_times": {"this_property": ["HSE06 single point with band energies (20 atoms, 15 k-points, bands at 10 k-points, spin-polarised): 44 s on 16 vCPUs (Intel Xeon).", "r²SCAN+U+rVV10 single point with independent-particle optics (20 atoms, 80 k-points, 40-point k-mesh for the optics, 221 bands, k·p interpolation between the k-points, spin-polarised): 50 s on 16 vCPUs (AMD EPYC).", "r²SCAN+U+rVV10 single point with independent-particle optics (20 atoms, 80 k-points, 1 k-point for the optics, 64 empty bands, spin-polarised): 2.0 min on 16 vCPUs (Intel Xeon).", "Together these used 58 vCPU-minutes."]}}